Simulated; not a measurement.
{"formula": "ScNi2In2", "space_group": "P4/nmm", "property": "electric field gradients and quadrupole couplings", "method": {"name": "r²SCAN", "program": "our DFT code", "known_error": "In our tests on 74 crystals, 83 quadrupole couplings of various elements lay typically 10% from the measured ones, and within 25% four times in five, though small ones can be far off."}, "notes": ["The gradients are for atoms at rest. Vzz is the tensor's principal value of largest size. A coupling is the size of eQVzz/h, for the isotope's tabulated quadrupole moment Q (Stone, IAEA, INDC(NDS)-0833, 2021). A site's number counts its element's sites in the structure's order.", "Spin–orbit coupling is left out, which can move the gradients at and beside In. In our tests it moved some heavy elements' by next to nothing, and Bi's in Bi₂Se₃ by over half."], "caution": "Some of these results are doubtful; see the notes after them.", "values": {"sites": {"Sc": {"Vzz_1e21_V_per_m2": 3.29, "asymmetry": 0.0, "isotope": "45Sc", "quadrupole_coupling_size_MHz": 17.5, "highest_NQR_line_MHz": 3.75}, "Ni1": {"Vzz_1e21_V_per_m2": 1.45, "asymmetry": 0.0, "isotope": "61Ni", "quadrupole_coupling_size_MHz": 5.69, "highest_NQR_line_MHz": 2.84}, "Ni2": {"Vzz_1e21_V_per_m2": -0.82, "asymmetry": 0.0, "isotope": "61Ni", "quadrupole_coupling_size_MHz": 3.21, "highest_NQR_line_MHz": 1.61}, "In1": {"Vzz_1e21_V_per_m2": -7.62, "asymmetry": 0.0, "Vzz_axis": "along c", "isotope": "115In", "quadrupole_coupling_size_MHz": 142, "highest_NQR_line_MHz": 23.7}, "In2": {"Vzz_1e21_V_per_m2": -13.0, "asymmetry": 0.0, "Vzz_axis": "along c (towards a neighbouring Ni)", "isotope": "115In", "quadrupole_coupling_size_MHz": 242, "highest_NQR_line_MHz": 40.4}}}, "structure": {"origin_choice": 2, "cell": {"a": 3.942, "c": 11.649}, "sites": [["Sc", "2c", 0.25, 0.25, 0.2745], ["Ni", "2a", 0.75, 0.25, 0], ["Ni", "2c", 0.25, 0.25, 0.6508], ["In", "2b", 0.75, 0.25, 0.5], ["In", "2c", 0.25, 0.25, 0.8625]], "relaxed_in": "r²SCAN", "starting_structure": "a guess, made by putting other elements into a known structure and scaling its cell"}, "ground_state": {"method": "r²SCAN", "program": "our DFT code", "energy_above_hull_meV_per_atom": 239, "magnetic_order": "none"}, "notes_on_the_results": {"notes": ["By Löwdin's projections, In1's p orbital along the axis of Vzz holds 1.02 electrons, and the two across it 0.75 each on average; In2's p orbital along the axis of Vzz holds 0.94 electrons, and the two across it 0.84 each on average. These counts move charge from anions to cations, so they compare only between sites with like neighbours, and to about 0.03 electron. In our tests such counts followed large changes of a gradient, but not always those of about 10%.", "The gradient at Ni1 and Ni2 is less sure than the known error says. In our repeats of gradients over 0.3 × 10²¹ V/m² that passed our other checks, our DFT code's and VASP's sizes differed by over a quarter at 17 of 48 sites of Ni and 12 of 44 of Ir, against 4% of all others.", "At Sc, Ni1 and Ni2, a coarser mesh of k-points may change the gradient by up to a quarter, or by 0.04 × 10²¹ V/m² where it is small.", "The remaining notes are on the crystal's structure and ground state.", "The crystal's relaxation moved far from the starting structure.", "Another structure of this formula, one from Alexandria in space group P-3m1, lies 226 meV per atom below the crystal."]}, "run_times": {"this_property": ["Our DFT code, r²SCAN single point with electric field gradients (10 atoms, 2,250 k-points): 11 s on 16 vCPUs (AMD EPYC).", "Our DFT code, r²SCAN single point with electric field gradients (10 atoms, 1,014 k-points): 50 s on 4 vCPUs (Intel Xeon).", "Our DFT code, r²SCAN single point (10 atoms, 486 k-points): 43 s on 4 vCPUs (Intel Xeon).", "Together these used 9.1 vCPU-minutes."]}}